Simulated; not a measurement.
{"formula": "CaRh2Ge2", "space_group": "P4/nmm", "property": "electric field gradients and quadrupole couplings", "method": {"name": "r²SCAN", "program": "dft", "known_error": "In our tests on 74 crystals, 83 quadrupole couplings of various elements lay typically 10% from the measured ones, and within 25% four times in five, though small ones can be far off."}, "notes": ["The gradients are for atoms at rest. Vzz is the tensor's principal value of largest size. A coupling is the size of eQVzz/h, for the isotope's tabulated quadrupole moment Q (Stone, IAEA, INDC(NDS)-0833, 2021). A site's number counts its element's sites in the structure's order."], "caution": "The crystal's structure or ground state is in some doubt; see the notes after the results.", "structure": {"origin_choice": 2, "cell": {"a": 4.206, "c": 10.067}, "sites": [["Ca", "2c", 0.25, 0.25, 0.2504], ["Rh", "2a", 0.75, 0.25, 0], ["Rh", "2c", 0.25, 0.25, 0.6289], ["Ge", "2b", 0.75, 0.25, 0.5], ["Ge", "2c", 0.25, 0.25, 0.8733]], "relaxed_in": "r²SCAN", "starting_structure": "a calculated one from the Alexandria database"}, "values": {"sites": {"Ca": {"Vzz_1e21_V_per_m2": 0.69, "asymmetry": 0.0, "Vzz_axis": "along c", "isotope": "43Ca", "quadrupole_coupling_size_MHz": 0.685, "highest_NQR_line_MHz": 0.147}, "Rh1": {"Vzz_1e21_V_per_m2": 3.46, "asymmetry": 0.0}, "Rh2": {"Vzz_1e21_V_per_m2": -3.25, "asymmetry": 0.0}, "Ge1": {"Vzz_1e21_V_per_m2": -6.85, "asymmetry": 0.0, "isotope": "73Ge", "quadrupole_coupling_size_MHz": 32.5, "highest_NQR_line_MHz": 5.41}, "Ge2": {"Vzz_1e21_V_per_m2": -4.8, "asymmetry": 0.0, "isotope": "73Ge", "quadrupole_coupling_size_MHz": 22.7, "highest_NQR_line_MHz": 3.79}}}, "ground_state": {"method": "r²SCAN", "program": "dft", "energy_above_hull_meV_per_atom": 75, "magnetic_order": "none"}, "notes_on_the_results": {"notes": ["At Rh1, Rh2, Ge1 and Ge2, a coarser mesh of k-points may change the gradient by up to a quarter, or by 0.04 × 10²¹ V/m² where it is small.", "The remaining notes are on the crystal's structure and ground state.", "The crystal lies 75 meV per atom above another structure of this formula, one from the Materials Project in space group I4/mmm."]}, "run_times": {"this_property": ["r²SCAN single point with electric field gradients (10 atoms, 2,250 k-points): 25 s on 16 vCPUs (Intel Xeon).", "r²SCAN single point with electric field gradients (10 atoms, 1,024 k-points): 38 s on 4 vCPUs (Intel Xeon).", "Together these used 9.2 vCPU-minutes."]}}